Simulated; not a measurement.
{"title": "Diffusion of Cd through NbSi₂, by Si vacancies", "series": ["Cd in silicides, on a non-metal's site", "Guests in NbSi₂, on the Si site"], "method": "Plane-wave PAW DFT in our DFT code, in a neutral periodic cell of the ideal crystal, of fixed size, at 0 K, with no zero-point energy or spin–orbit coupling. The learned potential PET-OMat-S 1.0 proposed starting structures, and gives none of the values. r²SCAN relaxed them with quicker settings: a 2×2×2 k-mesh, a smearing of 0.2 eV, coarser grids, larger cores for a host's late metals, and plane waves that fade out around 390 eV. r²SCAN's energies are single points at those structures, on a 5×5×5 mesh (interpolated from a coarser one) with that cutoff at 390 eV and a search for lower electronic and magnetic states, and are extrapolated from a smearing of 0.1 eV to none. PBEsol, RPBE and optB86b-vdW gave single points on the coarse mesh, with spin only where r²SCAN has moments and with those structures stretched to each one's own lattice, and take r²SCAN's correction for the mesh.", "search": "The potential found 26 forms and tried 66 paths between them. r²SCAN then made 17 relaxations, screened the saddles that could matter by single points, and made 9 climbing-image elastic bands, from bent starts. No saddle's vibrations were calculated. The search allows one vacancy, within 5.5 Å of the guest, and at most one host atom on a wrong site, so it leaves out clusters of vacancies. This is diffusion through the perfect lattice, while in a real film grain boundaries are often much faster.", "definitions": "The migration barrier is the highest saddle of the lowest path found on which the guest can travel without end, over the defect's lowest form. The pair has to travel as a whole, so the vacancy must also get round the guest, or leave it and come back. A binding energy is positive where the two attract. The activation energies are the highest saddle over the lone guest on its site, with and without the cost of making the vacancy, and hold at low temperature while few guests are paired. But where a vacancy costs less than the binding energy, most guests on these sites are paired in equilibrium, so the one with equilibrium vacancies counts from the pair, and equals the migration barrier. Clusters aren't allowed for. A guest that prefers another sort of site has to pay that difference too. A removed host atom goes to a reservoir at either of two limits. Each is where the host meets that pure element (body-centred cubic Nb; diamond-cubic Si) or, if that comes first, where the other element's vacancies cost nothing. Each method has its own limits, which are named as in r²SCAN. These are outer bounds, which ignore antisites, the host's other compounds and any that the guest would form. A relaxation volume is by how much the defect would swell the crystal at a fixed shape (which the bulk modulus also assumes), and directions are on the conventional cell's three axes.", "known_errors": "Against measurements, the main method's activation energies with equilibrium vacancies, taken at a pure element's chemical potential or midway between the two and not at these records' narrower limits, were 51% off on average (2.25 eV, and at worst 101% too high, for Mo in MoSi₂) for 10 cases in TiC, ZrC, NbC, NiAl, MoSi₂, TiSi₂, CoSi₂ and TiN, and 9 were too high. That misses our mark for the values. The other functionals erred alike. The cell's size and the search's limits explain a part. The rest, which wasn't tested, is probably that real samples are off stoichiometry, and diffuse by clusters of defects or along boundaries. So diffusion in a real film may be many decades faster. The barrier wasn't checked apart from the other terms. In tests, a final mesh 1.6 times as dense moved 9 barriers by 0.01 eV on average (0.4% of their size, and 0.03 eV at most), and 21 vacancies' formation energies by 0.03 eV on average (1.4% of their size, and 0.13 eV at most). Cells of twice the size moved 14 barriers by 0.09 eV on average (3.0% of their size, and 0.39 eV at most), and 12 vacancies' formation energies by 0.07 eV on average (2.3% of their size, and 0.29 eV at most). VASP in our DFT code's place moved 7 barriers by 0.01 eV on average (0.3% of their size, and 0.02 eV at most), and 4 vacancies' formation energies by 0.01 eV on average (0.3% of their size, and 0.02 eV at most). The search can miss a lower path or form. Of 53 routes that a test searched again, twice as hard and with other potentials, 4 ended with a saddle or a resting form over 0.1 eV lower, and 2 with one that much higher, by up to 23% of the barrier. Binding energies are less sure in proportion. The denser mesh moved 7 of them by 0.03 eV on average (9% of their size, and 0.06 eV at most), and the larger cells moved 10 by 0.04 eV (10%, and 0.14 eV at most).", "host": {"name": "NbSi₂", "structure": "CrSi₂ type", "space_group": "P6_222 (180)", "r²SCAN lattice constants, Å": [4.795, 4.795, 6.582], "r²SCAN bulk modulus, GPa": 185, "supercell": "162 sites, at least 13.16 Å from their images", "formation energy, eV per atom": {"r²SCAN": -0.54, "PBEsol": -0.66, "RPBE": -0.53, "optB86b-vdW": -0.53}, "r²SCAN mean Bader charges, e": {"Nb": 0.9, "Si": -0.45}, "r²SCAN chemical potentials, in eV from the pure elements'": {"Nb-rich": {"Nb": 0.0, "Si": -0.8}, "Si-rich": {"Nb": -1.61, "Si": 0.0}}}, "values": {"migration barrier, eV": {"r²SCAN": 0.97, "PBEsol": 0.96, "RPBE": 0.91, "optB86b-vdW": 0.88}, "vacancy's formation energy, eV": {"against pure Si": {"r²SCAN": 2.43, "PBEsol": 2.77, "RPBE": 2.29, "optB86b-vdW": 2.43}, "Nb-rich": {"r²SCAN": 1.63, "PBEsol": 1.78, "RPBE": 1.5, "optB86b-vdW": 1.63}, "Si-rich": {"r²SCAN": 2.43, "PBEsol": 2.77, "RPBE": 2.29, "optB86b-vdW": 2.43}}, "activation energy with equilibrium vacancies, eV": {"Nb-rich": {"r²SCAN": 2.35, "PBEsol": 2.52, "RPBE": 2.17, "optB86b-vdW": 2.32}, "Si-rich": {"r²SCAN": 3.15, "PBEsol": 3.51, "RPBE": 2.96, "optB86b-vdW": 3.12}}, "binding energy of the lowest pair, eV": {"r²SCAN": 0.25, "PBEsol": 0.21, "RPBE": 0.24, "optB86b-vdW": 0.2}, "activation energy at a fixed concentration of vacancies, eV": {"r²SCAN": 0.72, "PBEsol": 0.74, "RPBE": 0.67, "optB86b-vdW": 0.69}, "r²SCAN binding energy of a pair 5.43 Å apart, partly with the quicker settings, eV": -0.01, "the path's highest hop that moves the guest": {"in which": "the guest moves 2.21 Å", "its top over the lowest pair, eV": {"r²SCAN": 0.53, "PBEsol": 0.55, "RPBE": 0.46, "optB86b-vdW": 0.51}}, "directions": "That barrier is for travel along [0 0 1] or any equivalent. A vacancy that goes further than 5.5 Å from the guest wasn't tried, and might open more directions at that barrier.", "migration barrier in all three dimensions (an upper bound), eV": {"r²SCAN": 1.02, "PBEsol": 1.0, "RPBE": 1.0, "optB86b-vdW": 0.97}, "agreement": "r²SCAN, PBEsol, RPBE and optB86b-vdW put the migration barrier from 0.88 to 0.97 eV, a spread of 9% of r²SCAN's value."}, "rates": {"about": "Each is log₁₀ of a rate in s⁻¹, as ν exp(−E/kT) with that functional's energy. ν is 5.1 THz, the frequency in a sine-shaped well of the limiting hop's r²SCAN height, length and mass. That leaves out the entropy and the number of equivalent hops, which can add two or more decades, and an error of 0.1 eV is 0.75 decades at 400 °C.", "one pair's passages over the highest saddle": {"100 °C": {"r²SCAN": -0.4, "PBEsol": -0.2, "RPBE": 0.5, "optB86b-vdW": 0.8}, "400 °C": {"r²SCAN": 5.5, "PBEsol": 5.6, "RPBE": 5.9, "optB86b-vdW": 6.1}, "800 °C": {"r²SCAN": 8.2, "PBEsol": 8.2, "RPBE": 8.5, "optB86b-vdW": 8.6}}}, "the lowest form, in r²SCAN": {"form": "The guest is on a site of Si, 0.1 Å from its centre. Empty site: Si (2.5 Å from the guest).", "guest's nearest atoms' distances, Å": {"Si": [2.59, 2.59, 2.87, 2.87, 3.07, 3.07, 3.36, 3.36], "Nb": [2.75, 2.76, 2.8, 2.8, 3.01]}, "guest's Bader charge, e": -0.08, "guest's Bader volume, Å³": 16.5, "guest's moment, μB": 0.0, "relaxation volume, Å³": 7.3, "atoms around the guest (x y z from it, Å)": "Si 0.08 -1.35 -2.21; Si -1.13 0.74 2.21; Nb 0.13 1.52 -2.29; Nb 1.39 -0.64 2.29; Nb -2.33 1.56 0.00; Nb 0.18 -2.80 0.00; Si 2.58 -1.26 0.02; Si 0.20 2.86 -0.02; Nb 2.61 1.51 0.00; Si -1.06 -1.93 2.14; Si -2.21 0.04 -2.13; Si 2.56 0.06 -2.17; Si 1.33 2.19 2.18"}, "the highest saddle, in r²SCAN": {"on a hop in which": "an atom of Si moves 2.5 Å", "that atom's nearest atoms' distances, Å": {"Nb": [2.49, 2.5, 3.06], "Si": [2.51, 2.57, 3.0], "Cd": [2.85]}, "guest's nearest atoms' distances, Å": {"Si": [2.62, 2.63, 2.83, 2.85, 2.85, 3.14, 3.32, 3.34], "Nb": [2.73, 2.76, 2.82, 2.84, 2.96]}, "guest's Bader charge, e": -0.14, "guest's Bader volume, Å³": 16.3, "guest's moment, μB": 0.0, "relaxation volume, Å³": 9.1, "atoms around the guest (x y z from it, Å)": "Si 0.03 -1.32 -2.26; Si -1.21 0.74 2.22; Nb 1.36 -0.64 2.28; Nb 0.08 1.51 -2.31; Nb 0.14 -2.81 -0.11; Si 2.53 -1.27 -0.01; Nb -2.39 1.53 -0.02; Si -1.92 -1.88 0.94; Si 0.15 2.85 -0.04; Nb 2.56 1.50 -0.03; Si -2.26 0.04 -2.18; Si 1.28 2.18 2.15; Si 2.51 0.05 -2.20"}, "path": {"about": "Energies here are r²SCAN's with the quicker settings, over form A, which is the lowest with the final ones. These hops can be repeated without end, and each round advances the guest by 2.19 Å along [0 0 1] on average.", "forms": {"A": {"energy, eV": 0.0, "form": "The guest is on a site of Si, 0.1 Å from its centre. Empty site: Si (2.5 Å from the guest)."}, "B": {"energy, eV": 0.35, "form": "The guest is on a site of Si, 0.06 Å from its centre. Empty site: Si (3.1 Å from the guest)."}, "C": {"energy, eV": 0.0, "form": "The guest is on a site of Si, 0.19 Å from its centre. Empty site: Si (2.4 Å from the guest)."}}, "hops": [{"from": "A", "to": "B", "in which": "an atom of Si moves 2.5 Å", "top, eV": 0.95}, {"from": "B", "to": "C", "in which": "an atom of Si moves 2.63 Å", "top, eV": 0.79}, {"from": "C", "to": "C", "in which": "the guest moves 2.21 Å", "top, eV": 0.54}, {"from": "C", "to": "B", "in which": "an atom of Si moves 2.63 Å", "top, eV": 0.79}, {"from": "B", "to": "A", "in which": "an atom of Si moves 2.5 Å", "top, eV": 0.95}]}, "run_times": ["r²SCAN relaxation of the perfect supercell, in our DFT code (162 atoms): 75 s on 16 vCPUs (AMD EPYC).", "r²SCAN single points at the full cutoff, on the fine mesh with a search for lower electronic states, and on the coarse mesh, in our DFT code, 10 runs (161 to 162 atoms): 34 to 45 s each on one H100.", "single points in PBEsol, RPBE, optB86b-vdW, in our DFT code, 4 runs (161 to 162 atoms): 11 to 40 s each on one H100.", "relaxations of a reference crystal or molecule in each functional, in our DFT code, 8 runs (1 to 9 atoms): 5 to 38 s each on 8 vCPUs (AMD EPYC, AMD EPYC 9755, Intel Xeon 6975P-C).", "a search for forms and paths with the learned potential PET-OMat-S 1.0, which only proposes structures (161 atoms): 311 s on 8 vCPUs (Intel Xeon).", "a stretch of the search for the lowest path, which is many r²SCAN relaxations and elastic bands, in our DFT code (161 atoms): 193 s on one H100.", "a search for single sites' forms with the learned potential PET-OMat-S 1.0, which only proposes structures, 2 runs (161 to 162 atoms): 49 to 357 s each on 4 vCPUs (AMD EPYC).", "r²SCAN relaxations of one site, in our DFT code, 2 runs (161 to 162 atoms): 210 to 742 s each on 8 vCPUs (AMD EPYC, AMD EPYC 9755)."]}